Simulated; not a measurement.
{"formula": "BaSnO3", "space_group": "Pm-3m", "property": "sound speeds, the Debye temperature, and rough estimates of the thermal conductivity", "method": {"name": "Christoffel's equation for sound, starting from the crystal as relaxed in r²SCAN", "program": "dft", "run_in": "r²SCAN", "by_quantity": ["Debye temperature, longitudinal speed of sound, transverse speed of sound: r²SCAN, from the elastic constants"], "in_general": "The elastic constants, from strained cells in the ground state's own method, give the speeds and the Debye temperature. Cahill's model gives the conductivity of a glass, and Slack's formula a rough one for the crystal, with no scattering calculated and the anharmonicity guessed from Poisson's ratio. In our test on 51 measured crystals, with r²SCAN's elastic constants, Slack's was typically off by a factor of 2.6, either way. The ground state's own program gives the stresses. Our own scripts fit the elastic constants to them, and apply the published formulas."}, "structure": {"cell": {"a": 4.131}, "sites": [["Ba", "1a", 0, 0, 0], ["Sn", "1b", 0.5, 0.5, 0.5], ["O", "3c", 0, 0.5, 0.5]], "relaxed_in": "r²SCAN", "starting_structure": "a measured one from the Crystallography Open Database"}, "values": {"longitudinal_sound_speed_of_a_polycrystal_in_km/s": 6.42, "shear_sound_speed_of_a_polycrystal_in_km/s": 3.79, "Debye_mean_of_the_sound_speeds_in_km/s": 4.2, "highest_sound_speed_in_any_direction_in_km/s": 6.45, "lowest_sound_speed_in_any_direction_in_km/s": 3.75, "acoustic_impedance_of_a_polycrystal_in_MRayl": 46.0, "Debye_temperature_from_the_elastic_constants_in_K": 517, "least_lattice_thermal_conductivity_at_300_K_by_Cahill's_model_in_W/(m_K)": 1.12, "lattice_thermal_conductivity_at_300_K_by_Slack's_formula_in_W/(m_K)": 36.9}, "notes_on_the_results": {"notes": ["Sound, from the elastic constants by the DFT code's r²SCAN: in a polycrystal 6.42 km/s lengthwise and 3.79 in shear, from a bulk modulus of 159 GPa, a shear modulus of 103 GPa and a density of 7.16 g/cm³. Its acoustic impedance is 46.0 MRayl.", "The three waves' speeds in km/s are 6.39, 3.81 and 3.81 along a. Over all directions they range from 3.75 to 6.45.", "Debye temperature: 517 K, from a mean speed of 4.20 km/s, which is over the single crystal's directions and weights the slowest waves most.", "Cahill's model gives 1.12 W/(m K) at 300 K for the conductivity that its lattice would have as a glass, which is roughly the least that it could have.", "Slack's formula gives 37 W/(m K) at 300 K, for 5 atoms in the primitive cell and a Grüneisen parameter of 1.42, which is only guessed from Poisson's ratio, 0.23. No scattering of phonons was calculated."]}, "run_times": {"this_calculation": ["r²SCAN relaxation in a fixed cell for the elastic constants, 2 runs (5 atoms, 256 k-points, 1 step): 6 s each on 4 vCPUs (Intel Xeon 6975P-C)."]}}